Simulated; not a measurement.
{"property": "core-level binding energies and their shifts (XPS)", "surface": "bare W(110)", "species": "Mo(NtBu)2(NMe2)2 (bis(tert-butylimido)bis(dimethylamido)molybdenum), after a reaction on the surface. It is split into C10H24MoN3 (bonded to the surface's W) and C2H6N (bonded to the surface's W). Within the adsorbate 1 Mo–N bond opened.", "structure_from": "r²SCAN+rVV10 in our DFT code relaxed it, after a search with a learned potential. That search was for the whole adsorbate and met this product on the way, so other products may lie lower, and the barrier to it wasn't calculated. In that functional it lies at -5.53 eV from the clean slab and the free adsorbate.", "series": ["Core levels of the products of the adsorption of compounds of Mo on bare W(110), changing the ligands", "Core levels of the products of the adsorption of Mo(NtBu)2(NMe2)2 on the close-packed faces of bare metals, changing the metal", "Core levels of the products of the adsorption of Mo(NtBu)2(NMe2)2 on the metals, nitrides and oxides that meet in selective deposition, changing the surface"], "slab": "The slab was cut from the bulk crystal, with 4 atomic layers. The lowest 2 are held at the bulk's places. Its pattern was then repeated in a wider cell. Here its cell has 84 W, Mo, 12 C, 4 N and 30 H in all, on 1.48 nm², which makes 0.67 of the added species per nm².", "definition": "A binding energy is the energy that takes one electron out of that atom's core shell, with the other electrons relaxed and the nuclei held, as in the main line of an X-ray photoelectron spectrum (XPS). It counts from the Fermi level. For a shift from a gas, the clean face's work function is added. A shift is this line less the other, so that a positive one is a higher binding energy. Its initial-state part is the change in the depth of the shell's Kohn–Sham level without a hole, and its final-state part is the rest, which is negative where the hole is better screened. Satellites, multiplets and vibrations are left out.", "method": "Plane-wave PAW DFT in VASP 6.6.1, in r²SCAN, RPBE and PBEsol, all on that one structure, with a cutoff of 450 eV, real-space projectors, Gaussian smearing of 0.15 eV, a shifted 3×3 mesh, and the Coulomb kernel cut off across the vacuum. The PAW files are W_sv_GW, Mo_sv, C, N_GW and H. Each energy is the difference of two self-consistent total energies, with and without the hole (ΔSCF). The hole is spherical and has no spin, and the rest of the core is frozen. The runs have no spin. The electron goes to the Fermi level. Our own classical correction, for a charge and its mirror image with the calculated dipole, takes out the repulsion of the hole's periodic images. Charges are Bader's, from critic2, and count the hole's own. They're only a rough guide to a shift, since a hole makes its atom's basin swell, and the border between two atoms of one element moves easily. So a species' gain of Bader electrons overstates what the hole draws from the slab, most of all where its atom is bonded to the surface. A bond here is a distance within about 0.4 Å of the sum of two covalent radii.", "scale": "The calculation gives only differences, so each functional is made to match one measured line of each element, which no shift depends on: Mo 3d5/2 at 227.9 eV from the Fermi level in molybdenum (as given by the X-Ray Data Booklet); N 1s at 405.52 eV in NH3 gas (as given by Jana and Herbert, 2023); C 1s at 290.84 eV in CH4 gas (as given by Wang and Chong, 2025); W 4f7/2 at 31.4 eV from the Fermi level in tungsten (as given by the X-Ray Data Booklet).", "known_errors": "Our lab check was on faces of metals, clean and with atoms or small molecules. r²SCAN missed 19 measured shifts of the substrate's own top atoms by 0.07 eV on average, or 20% of their mean size (RPBE by 0.06 eV and PBEsol by 0.06 eV), and by 0.1 at most, and had the right sign in 15 of the 15 of 0.2 eV or more. It missed 34 binding energies by 0.20 eV on average, or 0.05% (RPBE by 0.26 eV and PBEsol by 0.27 eV), and by 0.7 at most. In a change of those from one species or surface to another it missed by 0.29 eV, or 23% of the changes' mean size. That met our own marks. It had no case like this one, with such a species on this sort of substrate, so these values' errors may be larger. A transition metal's own line in a compound is less sure: r²SCAN missed 6 measured shifts of Ti, Cr, Fe and Co between gases by 0.45 eV on average, or 18% (HSE06 by 0.30 eV). The scale of Mo is set in a metallic crystal, and carries over to other materials less well. On such scales r²SCAN's binding energies of gases were off from measurements by -0.1 to +0.1 eV for Sn, -1.2 to -0.3 eV for Ti, -1.1 to -0.3 eV for Cr, +0.3 to +0.4 eV for Fe and +0.2 to +0.9 eV for Co (at most 0.3%), and no other element was tested. A distance between such a line and another element's has that error too, and shifts between like compounds should be surer. On the molecules by which we chose the PAW files, r²SCAN's shifts differed on average from those of all-electron PySCF, whose whole core relaxes, by 0.17 eV for Mo (3%; 4 molecules; 0.04 eV in the final-state part alone), 0.04 eV for N (1%; 8 molecules; 0.02 eV in the final-state part alone), 0.05 eV for C (1%; 10 molecules; 0.03 eV in the final-state part alone) and 0.07 eV for W (1%; 4 molecules; 0.03 eV in the final-state part alone). In tests on Al, Cu or Ru, a line moved by 0.02 eV on average and 0.07 at most with the holes twice as far apart, at the same coverage (6 holes, in PBEsol); by 0.01 eV on average and 0.02 at most with a finer k-mesh (6 holes, in PBEsol); by 0.04 eV on average and 0.14 at most with a cutoff of 600 eV and exact projectors (6 holes, in r²SCAN). At the top of a tall species the holes' distance moved one by 0.11 eV. No thicker slab of a metal was tested. No shift of a surface species from a free molecule was checked against measurements, and such a one also has the error of the face's vacuum level. The lines are for this coverage, and include the field of the species in the other cells. In three PBEsol tests outside metals, a quarter of the coverage moved a line by 0.14 to 0.37 eV, or 14 to 27% of the species' change to the vacuum level. A line also depends on its structure: bonds 0.02 Å shorter moved one molecule's Hf 4f by 0.22 eV.", "substrate": {"about": "Its own lines are of a hole in a supercell of 64 atoms of the bulk crystal, at the slab's calculated lattice. The scales' crystals have lattices of their own, so even a pure metal's line can differ a little from the one that sets its scale.", "binding_energy_eV": {"W 4f7/2": {"r²SCAN": 31.39, "RPBE": 31.39, "PBEsol": 31.39}}, "clean_face's_work_function_eV": {"r²SCAN": 4.92, "RPBE": 4.68, "PBEsol": 4.92}, "work_function_with_the_species_in_r²SCAN_eV": 3.38}, "lines": [{"line": "Mo 3d5/2", "atom": "Mo1", "which_is": "Mo in C12H30MoN4, bonded to 4 N, and to W of the surface", "atoms_like_it_with_itself": 1, "bond_lengths_ang": {"N": [1.99, 1.99, 2.03, 2.59], "surface W": [2.66]}, "height_over_the_clean_face's_outermost_heavy_atom_ang": 2.3, "binding_energy_eV": {"r²SCAN": 228.44, "RPBE": 228.36, "PBEsol": 228.34}, "shifts": [{"from": "free Mo(NtBu)2(NMe2)2's Mo bonded to 4 N", "eV": {"r²SCAN": -1.82, "RPBE": -1.83, "PBEsol": -1.58}, "initial-state_part_in_r²SCAN_eV": 0.9, "final-state_part_in_r²SCAN_eV": -2.72}], "in_r²SCAN": {"bader_charge_without_and_with_the_hole_e": [1.32, 0.92], "species'_gain_of_bader_electrons_with_the_hole": 1.11, "correction_for_the_hole's_images_already_included_eV": 0.0}}, {"line": "N 1s", "atom": "N2", "which_is": "N in C12H30MoN4, bonded to C and Mo, and to W of the surface", "atoms_like_it_with_itself": 2, "bond_lengths_ang": {"C": [1.48], "Mo": [2.03], "surface W": [1.96]}, "height_over_the_clean_face's_outermost_heavy_atom_ang": 2.3, "binding_energy_eV": {"r²SCAN": 396.86, "RPBE": 396.96, "PBEsol": 397.17}, "shifts": [{"from": "free Mo(NtBu)2(NMe2)2's N bonded to C and Mo", "eV": {"r²SCAN": -0.29, "RPBE": -0.35, "PBEsol": -0.2}, "initial-state_part_in_r²SCAN_eV": 1.9, "final-state_part_in_r²SCAN_eV": -2.19}], "in_r²SCAN": {"bader_charge_without_and_with_the_hole_e": [-1.21, -1.18], "species'_gain_of_bader_electrons_with_the_hole": 0.83, "correction_for_the_hole's_images_already_included_eV": 0.0}}, {"line": "C 1s", "atom": "C3", "which_is": "C in C12H30MoN4, bonded to 3 H and N", "atoms_like_it_with_itself": 4, "bond_lengths_ang": {"H": [1.09, 1.1, 1.11], "N": [1.46]}, "height_over_the_clean_face's_outermost_heavy_atom_ang": 2.9, "binding_energy_eV": {"r²SCAN": 285.16, "RPBE": 285.15, "PBEsol": 285.13}, "shifts": [{"from": "free Mo(NtBu)2(NMe2)2's C bonded to 3 H and N", "eV": {"r²SCAN": -0.69, "RPBE": -0.84, "PBEsol": -0.69}, "initial-state_part_in_r²SCAN_eV": 1.48, "final-state_part_in_r²SCAN_eV": -2.17}], "in_r²SCAN": {"bader_charge_without_and_with_the_hole_e": [0.31, -0.8], "species'_gain_of_bader_electrons_with_the_hole": 0.56, "range_of_the_like_atoms'_initial-state_shifts_from_this_one_eV": [-0.1, 0.17], "correction_for_the_hole's_images_already_included_eV": -0.01}}, {"line": "N 1s", "atom": "N4", "which_is": "N in C12H30MoN4, bonded to 2 C and Mo, and to W of the surface", "atoms_like_it_with_itself": 1, "bond_lengths_ang": {"C": [1.46, 1.46], "Mo": [2.59], "surface W": [2.13]}, "height_over_the_clean_face's_outermost_heavy_atom_ang": 2.3, "binding_energy_eV": {"r²SCAN": 398.03, "RPBE": 398.1, "PBEsol": 398.27}, "shifts": [{"from": "free Mo(NtBu)2(NMe2)2's N bonded to 2 C and Mo", "eV": {"r²SCAN": -0.11, "RPBE": -0.22, "PBEsol": -0.05}, "initial-state_part_in_r²SCAN_eV": 1.84, "final-state_part_in_r²SCAN_eV": -1.95}], "in_r²SCAN": {"bader_charge_without_and_with_the_hole_e": [-1.21, -1.19], "species'_gain_of_bader_electrons_with_the_hole": 0.64, "correction_for_the_hole's_images_already_included_eV": -0.01}}, {"line": "N 1s", "atom": "N5", "which_is": "N in C12H30MoN4, bonded to 2 C and Mo", "atoms_like_it_with_itself": 1, "bond_lengths_ang": {"C": [1.45, 1.45], "Mo": [1.99]}, "height_over_the_clean_face's_outermost_heavy_atom_ang": 3.6, "binding_energy_eV": {"r²SCAN": 397.75, "RPBE": 397.81, "PBEsol": 397.99}, "shifts": [{"from": "free Mo(NtBu)2(NMe2)2's N bonded to 2 C and Mo", "eV": {"r²SCAN": -0.4, "RPBE": -0.51, "PBEsol": -0.34}, "initial-state_part_in_r²SCAN_eV": 1.59, "final-state_part_in_r²SCAN_eV": -1.99}], "in_r²SCAN": {"bader_charge_without_and_with_the_hole_e": [-1.21, -1.18], "species'_gain_of_bader_electrons_with_the_hole": 0.77, "correction_for_the_hole's_images_already_included_eV": -0.02}}, {"line": "C 1s", "atom": "C6", "which_is": "C in C12H30MoN4, bonded to N and 3 C", "atoms_like_it_with_itself": 2, "bond_lengths_ang": {"N": [1.48], "C": [1.53, 1.53, 1.53]}, "height_over_the_clean_face's_outermost_heavy_atom_ang": 3.3, "binding_energy_eV": {"r²SCAN": 285.85, "RPBE": 285.85, "PBEsol": 285.94}, "shifts": [{"from": "free Mo(NtBu)2(NMe2)2's C bonded to N and 3 C", "eV": {"r²SCAN": -0.23, "RPBE": -0.38, "PBEsol": -0.25}, "initial-state_part_in_r²SCAN_eV": 1.58, "final-state_part_in_r²SCAN_eV": -1.81}], "in_r²SCAN": {"bader_charge_without_and_with_the_hole_e": [0.41, -0.66], "species'_gain_of_bader_electrons_with_the_hole": 0.65, "range_of_the_like_atoms'_initial-state_shifts_from_this_one_eV": [0.0, 0.08], "correction_for_the_hole's_images_already_included_eV": -0.02}}, {"line": "C 1s", "atom": "C7", "which_is": "C in C12H30MoN4, bonded to 3 H and C", "atoms_like_it_with_itself": 6, "bond_lengths_ang": {"H": [1.09, 1.09, 1.11], "C": [1.53]}, "height_over_the_clean_face's_outermost_heavy_atom_ang": 3.1, "binding_energy_eV": {"r²SCAN": 284.32, "RPBE": 284.36, "PBEsol": 284.34}, "shifts": [{"from": "free Mo(NtBu)2(NMe2)2's C bonded to 3 H and C", "eV": {"r²SCAN": -0.64, "RPBE": -0.8, "PBEsol": -0.66}, "initial-state_part_in_r²SCAN_eV": 1.56, "final-state_part_in_r²SCAN_eV": -2.2}], "in_r²SCAN": {"bader_charge_without_and_with_the_hole_e": [-0.04, -1.11], "species'_gain_of_bader_electrons_with_the_hole": 0.56, "range_of_the_like_atoms'_initial-state_shifts_from_this_one_eV": [-0.06, 0.26], "correction_for_the_hole's_images_already_included_eV": -0.02}}, {"line": "W 4f7/2", "atom": "W8", "which_is": "surface W bonded to 10 W, and to N of the species", "atoms_like_it_with_itself": 3, "bond_lengths_ang": {"W": "2.69 to 3.24", "species N": [2.13]}, "height_over_the_clean_face's_outermost_heavy_atom_ang": 0.2, "binding_energy_eV": {"r²SCAN": 31.35, "RPBE": 31.35, "PBEsol": 31.35}, "shifts": [{"from": "the substrate's own line", "eV": {"r²SCAN": -0.04, "RPBE": -0.04, "PBEsol": -0.04}, "initial-state_part_in_r²SCAN_eV": 0.1, "final-state_part_in_r²SCAN_eV": -0.14}], "in_r²SCAN": {"bader_charge_without_and_with_the_hole_e": [0.41, -0.18], "range_of_the_like_atoms'_initial-state_shifts_from_this_one_eV": [-0.22, 0.06], "correction_for_the_hole's_images_already_included_eV": 0.0}}, {"line": "W 4f7/2", "atom": "W9", "which_is": "surface W bonded to 10 W, and to Mo of the species", "atoms_like_it_with_itself": 1, "bond_lengths_ang": {"W": "2.68 to 3.29", "species Mo": [2.66]}, "height_over_the_clean_face's_outermost_heavy_atom_ang": 0.0, "binding_energy_eV": {"r²SCAN": 31.06, "RPBE": 31.08, "PBEsol": 31.09}, "shifts": [{"from": "the substrate's own line", "eV": {"r²SCAN": -0.33, "RPBE": -0.31, "PBEsol": -0.31}, "initial-state_part_in_r²SCAN_eV": -0.28, "final-state_part_in_r²SCAN_eV": -0.05}], "in_r²SCAN": {"bader_charge_without_and_with_the_hole_e": [0.0, -0.62], "correction_for_the_hole's_images_already_included_eV": 0.0}}], "agreement_of_the_functionals": {"shifts_whose_sign_they_agree_on": 7, "shifts_whose_sign_they_disagree_on": 0, "other_shifts_within_0.1_eV_of_zero_in_one_or_more": 2, "their_mean_span": "0.14 eV, or 27% of the shifts' mean size"}, "clean_face's_top_atoms'_binding_energies_in_r²SCAN_eV": ["W bonded to 10 W, 0.0 Å deep: 31.16", "W bonded to 14 W, 2.2 Å deep: 31.40"], "structure": {"about": "In Å, with z along the outward normal. The atoms with lines are numbered, and the rest of the species and the slab's nearest atoms follow.", "cell_ang": [[12.938, 0.0, 0.0], [-5.986, 11.47, 0.0], [0.0, 0.0, 23.0]], "atoms": ["Mo1 0.00 0.00 0.00", "N2 1.14 1.68 -0.01", "C3 -0.71 -3.41 0.66", "N4 -1.30 -2.24 0.01", "N5 -1.35 0.61 1.34", "C6 1.58 2.65 1.02", "C7 3.07 2.98 0.86", "W8 -1.13 -2.17 -2.11", "W9 -1.32 0.52 -2.25", "C 1.70 -1.64 2.30", "C 2.45 -1.63 0.96", "C 3.10 -2.99 0.76", "C 3.55 -0.58 1.03", "N 1.52 -1.27 -0.14", "H 0.98 -2.46 2.35", "H 1.16 -0.70 2.45", "H 2.41 -1.75 3.12", "H 3.89 -2.96 -0.01", "H 3.61 -3.30 1.68", "H 2.39 -3.78 0.48", "H 3.12 0.40 1.15", "H 4.16 -0.60 0.11", "H 4.24 -0.79 1.86", "C 1.34 2.13 2.44", "C 0.80 3.96 0.86", "H 3.72 2.11 0.92", "H 3.25 3.49 -0.10", "H 3.39 3.70 1.62", "H 0.29 1.92 2.60", "H 1.92 1.23 2.63", "H 1.66 2.88 3.16", "H 1.14 4.52 -0.04", "H 1.01 4.64 1.68", "H -0.27 3.79 0.79", "C -2.68 -2.15 0.51", "H -1.22 -4.35 0.33", "H 0.34 -3.49 0.42", "H -0.83 -3.37 1.75", "H -3.32 -2.97 0.10", "H -3.13 -1.19 0.26", "H -2.72 -2.30 1.60", "C -1.56 -0.12 2.57", "C -2.17 1.81 1.31", "H -1.06 -1.09 2.54", "H -2.63 -0.29 2.75", "H -1.17 0.44 3.43", "H -1.98 2.39 0.41", "H -1.96 2.44 2.19", "H -3.24 1.55 1.33", "W 1.16 1.62 -1.97", "W 1.48 -1.20 -2.10", "W 1.00 4.36 -2.28", "W 4.13 -2.78 -2.32", "W 3.71 2.72 -2.26", "W -3.65 -3.30 -2.27", "W 3.93 -0.02 -2.30", "W 0.05 -0.29 -4.41", "W -0.92 -4.95 -2.28", "W -1.52 3.24 -2.33", "W -2.68 1.34 -4.48", "W -3.84 -0.55 -2.31", "W -2.46 -1.38 -4.44", "W 0.25 -3.01 -4.43", "W 1.60 -3.90 -2.32", "W -3.42 -6.01 -2.29", "W -0.16 2.42 -4.45", "W -4.01 2.16 -2.30", "W -2.26 -4.10 -4.43", "W -6.13 -4.39 -2.28", "W -1.68 5.96 -2.30"]}, "run_times": ["the ground state of a slab in VASP, in PBEsol and then RPBE and then r²SCAN (131 atoms): 11,764 s on 16 vCPUs (AMD EPYC).", "a core hole of a slab in VASP, in PBEsol and then RPBE and then r²SCAN, 9 runs (131 atoms): 7,282 to 22,423 s each on 16 vCPUs (AMD EPYC, Intel Xeon)."]}